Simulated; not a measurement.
{"series": "CH3CNHCH3* → CH3CNHCH2* + H*, on the clean faces of conductors", "what_changes": "the face", "about": "These values are gathered from the members' own records, and the series may have further members that aren't given here. A pair of members is compared in the methods that have both. The methods disagree on it if two put it in opposite orders, each by more than any stated margin, and it's otherwise too close to tell if one is within that margin. Signs are counted likewise. A percentage is null where the mean size is within the margin. Agreement between methods doesn't show that they're right.", "quantities": [{"quantity": "the reaction's energy, in eV", "methods_and_checks": ["Plane-wave PAW DFT. rev-vdW-DF2 made the structures and vibrations, from starts that learned potentials proposed, and r²SCAN+rVV10, optB88-vdW and RPBE are single points on those structures. optB88-vdW is close kin to rev-vdW-DF2, so their agreement shows little, and RPBE has no dispersion, so it binds large fragments too weakly. A star marks what is adsorbed. Each fragment is alone in its cell on a clean face, where a film that grows is crowded and rough. Energies are electronic, with no zero-point energy unless they say so. Against 9 binding energies of H, O and small molecules on Ru, Rh and Ir, derived from measurements, the mean absolute error was 0.33 eV (29% of the mean size) in rev-vdW-DF2, 0.49 (43%) in r²SCAN+rVV10, 0.33 (29%) in optB88-vdW and 0.29 (25%) in RPBE. In rev-vdW-DF2, all of them were too strong. RPBE's error is mostly that of NH₃ and two alkanes, which it binds too weakly or not at all. In rev-vdW-DF2, 7 differences between them of over 0.2 eV (0.61 on average) were 25% off, and 100% had the right sign. So rev-vdW-DF2 missed our pass mark (0.2 eV and 25%, with differences under 50% off and 85% right in sign). Trends between faces are barely tested. No measured case had a halogen, a precursor or a large ligand, or was on Mo or a compound."], "members": [{"member": "CoSi₂(110)", "rev-vdW-DF2": -0.03, "r²SCAN+rVV10": -0.25, "optB88-vdW": 0.02, "RPBE": 0.15}, {"member": "Ir(111)", "rev-vdW-DF2": -0.11, "r²SCAN+rVV10": -0.19, "optB88-vdW": -0.13, "RPBE": -0.17}, {"member": "NiSi(111)", "rev-vdW-DF2": 0.07, "r²SCAN+rVV10": 0.01, "optB88-vdW": 0.03, "RPBE": -0.05}, {"member": "Rh(111)", "rev-vdW-DF2": 0.01, "r²SCAN+rVV10": -0.05, "optB88-vdW": 0.1, "RPBE": 0.2}, {"member": "Ru(0001)", "rev-vdW-DF2": -0.1, "r²SCAN+rVV10": -0.23, "optB88-vdW": 0.05, "RPBE": 0.17}, {"member": "Ru(10-15)", "rev-vdW-DF2": -0.3, "r²SCAN+rVV10": -0.39, "optB88-vdW": -0.23, "RPBE": -0.02}, {"member": "δ-Ni₂Si(100)", "rev-vdW-DF2": 0.19, "r²SCAN+rVV10": 0.15, "optB88-vdW": 0.26, "RPBE": 0.3}], "agreement": {"margin": 0.05, "all methods but RPBE": {"on_each_member's_sign": {"agree": 3, "disagree": 0, "too_close_to_tell": 4}, "on_each_pair's_order": {"agree": 13, "disagree": 2, "too_close_to_tell": 6}}, "all methods": {"on_each_member's_sign": {"agree": 2, "disagree": 2, "too_close_to_tell": 3}, "on_each_pair's_order": {"agree": 11, "disagree": 5, "too_close_to_tell": 5}}, "r²SCAN+rVV10 against rev-vdW-DF2": {"on_each_member's_sign": {"agree": 4, "disagree": 0, "too_close_to_tell": 3}, "on_each_pair's_order": {"agree": 17, "disagree": 1, "too_close_to_tell": 3}, "mean_difference": -0.0971, "mean_absolute_difference_as_percent_of_the_mean_size": 84.0, "mean_absolute_difference_in_changes_between_members_as_percent_of_their_mean_size": 36.6}, "optB88-vdW against rev-vdW-DF2": {"on_each_member's_sign": {"agree": 3, "disagree": 0, "too_close_to_tell": 4}, "on_each_pair's_order": {"agree": 14, "disagree": 1, "too_close_to_tell": 6}, "mean_difference": 0.0529, "mean_absolute_difference_as_percent_of_the_mean_size": 60.5, "mean_absolute_difference_in_changes_between_members_as_percent_of_their_mean_size": 41.8}, "RPBE against rev-vdW-DF2": {"on_each_member's_sign": {"agree": 2, "disagree": 1, "too_close_to_tell": 4}, "on_each_pair's_order": {"agree": 12, "disagree": 4, "too_close_to_tell": 5}, "mean_difference": 0.121, "mean_absolute_difference_as_percent_of_the_mean_size": 149.4, "mean_absolute_difference_in_changes_between_members_as_percent_of_their_mean_size": 100.0}}}, {"quantity": "the barrier, as the rise from the reactants to the highest of them, the top and the products, in eV", "methods_and_checks": ["Plane-wave PAW DFT. rev-vdW-DF2 made the structures and vibrations, from starts that learned potentials proposed, and r²SCAN+rVV10, optB88-vdW and RPBE are single points on those structures. optB88-vdW is close kin to rev-vdW-DF2, so their agreement shows little, and RPBE has no dispersion, so it binds large fragments too weakly. A star marks what is adsorbed. Each fragment is alone in its cell on a clean face, where a film that grows is crowded and rough. Energies are electronic, with no zero-point energy unless they say so. Against 15 barriers of small molecules on Ru, Rh, Ir and NiAl, derived from measurements (three are those of functionals that match molecular beams, one of them RPBE), the mean absolute error was 0.41 eV (46% of the mean size) in rev-vdW-DF2, 0.50 (55%) in r²SCAN+rVV10, 0.35 (39%) in optB88-vdW and 0.16 (18%) in RPBE. On average rev-vdW-DF2 put the 7 from the gas 0.56 eV (77%) too low, the 5 splittings on the surface 0.29 eV (31%) too low and the 3 recombinations 0.28 eV (22%) too high. In rev-vdW-DF2, 29 differences between them of over 0.2 eV (0.87 on average) were 58% off, and 86% had the right sign. So rev-vdW-DF2 missed our pass mark (0.2 eV and 25%, with differences under 50% off and 85% right in sign). RPBE met it. Trends between faces are barely tested. No measured case had a halogen, a precursor or a large ligand, or was on Mo or a silicide."], "members": [{"member": "CoSi₂(110)", "rev-vdW-DF2": 0.92, "r²SCAN+rVV10": 0.97, "optB88-vdW": 0.95, "RPBE": 1.06}, {"member": "Ir(111)", "rev-vdW-DF2": 0.95, "r²SCAN+rVV10": 0.92, "optB88-vdW": 0.98, "RPBE": 0.89}, {"member": "NiSi(111)", "rev-vdW-DF2": 1.6, "r²SCAN+rVV10": 1.65, "optB88-vdW": 1.7, "RPBE": 1.72}, {"member": "Rh(111)", "rev-vdW-DF2": 0.84, "r²SCAN+rVV10": 0.82, "optB88-vdW": 0.96, "RPBE": 1.02}, {"member": "Ru(0001)", "rev-vdW-DF2": 0.76, "r²SCAN+rVV10": 0.77, "optB88-vdW": 0.88, "RPBE": 0.93}, {"member": "Ru(10-15)", "rev-vdW-DF2": 0.61, "r²SCAN+rVV10": 0.58, "optB88-vdW": 0.72, "RPBE": 0.91}, {"member": "δ-Ni₂Si(100)", "rev-vdW-DF2": 0.71, "r²SCAN+rVV10": 0.66, "optB88-vdW": 0.81, "RPBE": 0.83}], "agreement": {"margin": 0.05, "all methods but RPBE": {"on_each_member's_sign": {"agree": 7, "disagree": 0}, "on_each_pair's_order": {"agree": 16, "disagree": 0, "too_close_to_tell": 5}}, "all methods": {"on_each_member's_sign": {"agree": 7, "disagree": 0}, "on_each_pair's_order": {"agree": 12, "disagree": 2, "too_close_to_tell": 7}}, "r²SCAN+rVV10 against rev-vdW-DF2": {"on_each_member's_sign": {"agree": 7, "disagree": 0}, "on_each_pair's_order": {"agree": 18, "disagree": 0, "too_close_to_tell": 3}, "mean_difference": -0.00286, "mean_absolute_difference_as_percent_of_the_mean_size": 3.8, "mean_absolute_difference_in_changes_between_members_as_percent_of_their_mean_size": 13.9}, "optB88-vdW against rev-vdW-DF2": {"on_each_member's_sign": {"agree": 7, "disagree": 0}, "on_each_pair's_order": {"agree": 17, "disagree": 0, "too_close_to_tell": 4}, "mean_difference": 0.0871, "mean_absolute_difference_as_percent_of_the_mean_size": 9.5, "mean_absolute_difference_in_changes_between_members_as_percent_of_their_mean_size": 12.7}, "RPBE against rev-vdW-DF2": {"on_each_member's_sign": {"agree": 7, "disagree": 0}, "on_each_pair's_order": {"agree": 13, "disagree": 2, "too_close_to_tell": 6}, "mean_difference": 0.139, "mean_absolute_difference_as_percent_of_the_mean_size": 17.1, "mean_absolute_difference_in_changes_between_members_as_percent_of_their_mean_size": 34.6}}}]}